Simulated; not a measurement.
{"formula": "Sc4SeS5", "space_group": "C2/m", "property": "point defect", "of": {"defect": "interstitial Se"}, "method": {"name": "r²SCAN supercell at one k-point, searched from several starting structures in PBEsol, corrected for its size, and set against HSE06's band edges", "program": "VASP 6.6.1, with our DFT code for the band edges and the permittivity, and pydefect 0.10.1 for the correction"}, "notes": ["Only its likeliest places were calculated, so a lower one may have been missed. Only the nearest neighbours are listed, so longer bonds may be left out."], "caution": "Some of these results are doubtful; see the notes after them.", "structure": {"cell": {"a": 16.132, "b": 3.732, "c": 7.65, "beta": 105.49}, "sites": [["Sc", "4i", 0.1809, 0, 0.1175], ["Sc", "4i", 0.495, 0, 0.7297], ["Se", "2a", 0, 0, 0], ["S", "2c", 0, 0, 0.5], ["S", "4i", 0.3386, 0, 0.1343], ["S", "4i", 0.3379, 0, 0.674]], "relaxed_in": "r²SCAN", "starting_structure": "a calculated one from the Alexandria database"}, "values": {"host_band_gap_eV": 0.99, "stable_charges": [0], "further_charges_may_be_stable": true, "transition_levels": [], "formation_energy_with_fermi_level_at_valence_band_top_eV": {"0": 1.36}, "formation_energy_with_fermi_level_in_mid_gap_eV": 1.36, "growth_for_these_energies": {"favours_the_defect": "most", "chemical_potentials_from_elements_at_0_K_eV": {"Se": 0.0}, "in_equilibrium_with": ["the phases into which the crystal would decompose, in its place", "elemental Se"]}, "opposite_growth": {"chemical_potentials_from_elements_at_0_K_eV": {"Se": -1.54}, "in_equilibrium_with": ["the phases into which the crystal would decompose, in its place", "solid Sc₂S₃ from the Materials Project", "solid Sc₂Se₃ from the Materials Project", "solid Sc₃S₄ (structure by analogy)"], "adds_to_formation_energy_eV": 1.54}}, "ground_state": {"method": "r²SCAN", "program": "our DFT code", "energy_above_hull_meV_per_atom": 95, "magnetic_order": "none"}, "notes_on_the_results": {"notes": ["Charges from 0 to −2 were calculated, in a supercell of 50 atoms whose images lie 9.8 Å apart. There, at one mean-value k-point, away from Γ, VASP relaxed eleven defect structures with PBEsol, and then, with r²SCAN, the best at each charge that the defect held. A relaxation stops, often at its first step in the second functional, once it is predicted to gain under 4 meV more in the first or 8 meV in the second, and that gain is counted. One that runs out of steps may have up to 50 meV left. The size correction (after Kumagai and Oba) uses a static permittivity of 14 to 21 by axis, from our DFT code's perturbation theory with r²SCAN. That functional gives this crystal a direct gap of only 0.44 eV, so the permittivity is a rough one, from a coarse k-mesh that avoids the points of high symmetry.", "Aligned by the mean electrostatic potential, HSE06's valence-band top lies 0.28 eV below r²SCAN's, and its conduction-band bottom 0.27 eV above r²SCAN's, whose gap is 0.45 eV with the supercell's settings. Unless it is said below, a deep level stays put while those edges move, so its depth changes by that edge's shift.", "The defect is neutral at every Fermi level, with no level in the gap.", "At a charge of 0, it has 2 S at 2.29 to 2.72 Å and 3 Sc at 2.55 to 2.79 Å, and one S atom has moved 1.0 Å away from it.", "These energies put the crystal 95 meV per atom above its competing phases of other formulas, so it is taken as level with them, which narrows the chemical potentials' range or fixes them.", "No run was made at a positive charge, since the search stops where PBEsol shows no level of the defect's own for more holes, so such a state isn't ruled out.", "No growth is in equilibrium with so unstable a crystal. Its own atoms' chemical potentials are on average 0.10 eV higher than those that are used, and one element's may be many times that, which would shift the formation energies, but not the levels.", "The remaining notes are on the crystal's structure and ground state.", "In r²SCAN, a gap as narrow as this crystal's is often half the real one, or less."], "on_the_method": {"known_error": "This sort of defect wasn't checked systematically, but donors' levels deeper than 0.1 eV were 0.4 eV from measured ones on average, and anion vacancies' 0.6 eV; formation energies were 0.5 eV off for Schottky and Frenkel pairs, nearly all in halides, and a like calculation of neutral oxygen vacancies was 0.8 eV off."}}, "run_times": {"this_property": ["Our DFT code, r²SCAN single point (10 atoms, 36 k-points): 7 s on 4 vCPUs (AMD EPYC).", "Our DFT code, HSE06 single point with band energies (10 atoms, 80 k-points, bands at 2 k-points): 2.3 min on 16 vCPUs (AMD EPYC).", "Our DFT code, r²SCAN single point with band energies (10 atoms, 96 k-points, bands at 4 k-points): 12 s on 4 vCPUs (AMD EPYC).", "Our DFT code, r²SCAN DFPT permittivity and Born charges with their ground state (10 atoms, 36 k-points): 82 s on 16 vCPUs (AMD EPYC).", "Our DFT code, r²SCAN DFPT Γ-point phonons with their ground state (10 atoms, 36 k-points): 5.0 min on 16 vCPUs (AMD EPYC).", "pydefect, finite-size charge corrections, 3 runs: 2 to 3 s each on 4 vCPUs (AMD EPYC), summing to 8 s.", "Its runs, timed or not, include those on the perfect crystal, and any on an element, but not those behind its hull of competing phases."]}}